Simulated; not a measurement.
{"formula": "AgRhF6", "space_group": "P2_1/c", "property": "refractive index and optical absorption", "method": {"name": "r²SCAN by independent particles, moved to HSE06's gap, without excitons, local fields, phonons or spin–orbit coupling", "program": "dft", "known_error": "We have no test on magnets, and in our tests on 54 other crystals with direct gaps over 1.2 eV, it missed the refractive index measured below the gap by 3% on average."}, "notes": ["The onsets share the error of HSE06's gap. In our one test on a magnet of a 4d or 5d metal HSE06's gap was about 2 eV wider than the measured one, and in 44 magnetic insulators of 3d metals it missed by 0.7 eV on average.", "The remaining notes are on the crystal's structure and ground state.", "r²SCAN can choose the wrong magnetic order, or give one to a crystal that really has none."], "caution": "Some of these results are doubtful; see the notes after them.", "values": {"refractive_index_at_long_wavelengths": 2.66, "electronic_permittivity": 7.2, "refractive_index_at_589_nm": 1.47, "refractive_index_at_589_nm_by_polarisation": {"along b": 1.09, "along a": 1.18, "perpendicular to the ab plane": 2.14}, "birefringence_at_long_wavelengths": 0.809, "birefringence_at_589_nm": 1.051, "abbe_number": null, "onset_of_direct_absorption_at_1_per_μm_eV": 1.54, "onset_above_band_gap_eV": 0.0, "onset_of_direct_absorption_at_10_per_μm_eV": 1.56, "direct_absorption_at_589_nm_per_μm": 55, "efficiency_of_an_ideal_solar_cell_0.5_μm_thick_by_direct_absorption_percent": 31.3}, "structure": {"cell": {"a": 4.96, "b": 5.581, "c": 9.525, "beta": 122.36}, "sites": [["Ag", "2a", 0, 0, 0], ["Rh", "2d", 0.5, 0, 0.5], ["F", "4e", 0.1107, 0.1604, 0.4298], ["F", "4e", 0.274, 0.6981, 0.4236], ["F", "4e", 0.4373, 0.0515, 0.2895]], "relaxed_in": "r²SCAN", "starting_structure": "a calculated one from the Alexandria database"}, "ground_state": {"method": "r²SCAN", "program": "dft", "energy_above_hull_meV_per_atom": null, "magnetic_order": "ferromagnetic"}, "notes_on_the_results": {"notes": ["Every transition is moved up by 1.30 eV, which makes the least direct gap 1.54 eV, as in HSE06. That is also its band gap.", "The transition across r²SCAN's least direct gap, at Γ, is forbidden or nearly so: its Kane energy 2|p|²/m is under 0.01 eV. No transition at that point up to 3.0 eV higher has a mean Kane energy of 1 eV. But absorption is strong just above that gap, so the transition across the least direct gap doesn't describe the edge.", "The polarisations' onsets lie close together: their spread, from where one reaches 1 per μm to where all do, is 0.05 eV.", "Up to 9 eV, the mean ε₂, smoothed by 0.1 eV, has 5 peaks, of which the lowest in energy and the most prominent are 19 at 1.7 eV, 1.6 at 3.5 eV, 4.5 at 4.6 eV and 3.5 at 8.8 eV.", "Light of 589 nm lies above the direct gap, so the index there is the real part of a complex one, which we haven't tested and which can change fast with the wavelength. The mean index doesn't rise from 656 nm to 486, where it is 2.68 and 1.01, so it has no Abbe number.", "The mean indices, the absorption, its onsets and the efficiency are from n and k averaged over the three principal polarisations, whose permittivities are the eigenvalues of the complex tensor. The electronic permittivity is the mean of those eigenvalues in the static limit, and so needn't be the mean index squared. At 589 nm the three polarisations have indices of 1.09, 1.18 and 2.14, and coefficients 4πk/λ of 80, 71 and 14 per μm. Where the polarisations differ much, a real film or powder can be far from their mean, depending on its grains' size and orientation. For the first polarisation, ε₁ is negative, and a flat face would reflect 76% of the light, so the coefficient says how fast light dies away inside the crystal, and not how much of a beam is absorbed. For the second polarisation, ε₁ is negative, and a flat face would reflect 70% of the light, so the coefficient says how fast light dies away inside the crystal, and not how much of a beam is absorbed. Strong transitions at lower photon energies push at least one polarisation's ε₁ near or below zero there. Local fields and those transitions' lifetimes would move and weaken that resonance, so the values at this wavelength are only rough.", "Sunlight (AM1.5G) offers 27.7 mA/cm² above the band gap of 1.54 eV, of which a film 500 nm thick on a mirror, with no reflection at its front, absorbs 27.4. With only the radiative loss of a perfect absorber with that gap, a film's efficiency would be 31.3%. That is as uncertain as the absorption near the edge.", "The shift exceeds the gap that it corrects, so the strength of the absorption near the edge is uncertain. Where that absorption is strong, the index is uncertain too, even at long wavelengths. In a magnet one shift for all transitions is crude, and those within an ion's own shell, which colour many such crystals, are missing.", "The remaining notes are on the crystal's structure and ground state.", "Without a U, the gap in r²SCAN of a compound with moments on an open d shell can be several times too narrow.", "The ground state leaves out spin–orbit coupling, which is strong on Rh, and can change or remove the moments, and with them the order and any gap."]}, "run_times": {"this_property": ["HSE06 single point with band energies (16 atoms, 36 k-points, bands at 12 k-points, spin-polarised): 54 s on 16 vCPUs (AMD EPYC).", "r²SCAN single point with independent-particle optics (16 atoms, 200 k-points, 100-point k-mesh for the optics, 139 bands, k·p interpolation between the k-points, spin-polarised): 45 s on 16 vCPUs (AMD EPYC).", "r²SCAN single point with independent-particle optics (16 atoms, 200 k-points, 1 k-point for the optics, 29 empty bands, spin-polarised): 40 s on 16 vCPUs (AMD EPYC).", "Together these used 37 vCPU-minutes."]}}